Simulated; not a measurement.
{"formula": "ScIn", "space_group": "Cmcm", "property": "relaxed structure and formation energy", "method": {"name": "r²SCAN", "program": "dft", "known_error": "On alloys and other crystals with few anions or none in our tests, it missed measured formation enthalpies by 0.05 eV per atom and volumes by 1.5% on average. Its competing phases and elements may have used any of our builds. Put on one zero, their energies agreed within 0.13 meV per atom in nine of ten, but about one magnetic run in fifty ended in another state."}, "notes": ["The hull is built from a list of measured and predicted phases of these elements, in the same method. Most of those were relaxed by a learned potential and then loosely by DFT, which in a few left the potential's cell as it was.", "In our tests the cohesive energies of 22 transition metals missed by 0.4 eV per atom on average, and a compound carries its elements' errors in proportion.", "The states at the Fermi level are averaged over about 0.1 eV.", "A label such as In1 counts that element's sites, in the structure's order.", "The formation energy is relative to hcp Sc (ferromagnetic in r²SCAN, unlike the real metal; the moments lower that metal by about 40 meV per Sc atom) and tetragonal In."], "caution": "Some of these results are doubtful; see the notes after them.", "values": {"formation_energy_eV_per_atom": -0.438, "energy_above_hull_meV_per_atom": 119, "cohesive_energy_eV_per_atom": 3.65, "band_gap_eV": 0.0, "states_at_fermi_level_per_eV_per_atom": 0.67, "unenhanced_sommerfeld_coefficient_mJ_per_K2_per_mol_of_atoms": 1.57, "density_g_per_cm3": 5.72, "volume_Å3_per_atom": 23.19, "magnetic_order": "ferromagnetic", "kind_of_order_is_decided_in_this_method": true, "net_moment_μB_per_formula_unit": 0.39, "dimensions_of_bonding": 3, "is_polar": false, "nearest_neighbours_Å": {"In–In": 2.87, "Sc–In": 2.88}, "neighbours": {"Sc": "8 In at 2.88 to 3.35 Å and 3 Sc (2 at 3.27 and 1 at 3.44 Å)", "In1": "4 In (2 at 2.87 and 2 at 2.94 Å) and 8 Sc (4 at 3.28 and 4 at 3.32 Å) [icosahedron]", "In2": "8 Sc (2 at 2.88, 2 at 3.01 and 4 at 3.35 Å) and 2 In at 2.94 Å"}, "lowest_mixture_of_other_formulas": [{"formula": "Sc5In4", "space_group": "P6_3/mcm", "share_of_atoms": 0.643, "formation_energy_eV_per_atom": -0.499, "structure_is_by_analogy": true}, {"formula": "Sc2In3", "space_group": "P4/m", "share_of_atoms": 0.357, "formation_energy_eV_per_atom": -0.484, "structure_is_from": "Alexandria"}], "energy_above_that_mixture_meV_per_atom": 56}, "structure": {"cell": {"a": 8.824, "b": 7.321, "c": 5.745}, "sites": [["Sc", "8g", 0.1951, 0.3341, 0.25], ["In", "4a", 0, 0, 0], ["In", "4c", 0, 0.6497, 0.25]], "relaxed_in": "r²SCAN", "before_relaxation": {"source": "a guess, made by putting other elements into a known structure and scaling its cell", "space_group": "Cmcm", "cell": {"a": 9.014, "b": 7.419, "c": 5.465}, "sites": [["Sc", "8g", 0.1774, 0.3357, 0.25], ["In", "4a", 0, 0, 0], ["In", "4c", 0, 0.6983, 0.25]]}}, "notes_on_the_results": {"notes": ["DFT reaches this structure both by itself and after a learned potential has taken the relaxation's first steps. No distortion of lower symmetry was looked for, except any that an order of spins or orbitals brings, so the crystal may be unstable against one.", "The crystal lies 119 meV per atom above another structure of this formula, one from the Materials Project in space group P4/mmm. That structure has a formation energy of −0.556 eV per atom and 22.2 Å³ per atom, and is listed with 2 atoms in its primitive cell. On its own mesh of k-points, that structure's gap is zero in r²SCAN.", "DFT often gives a metal weak moments that the real one lacks, so this one's may not be real."]}, "run_times": {"relaxation_and_ground_state": ["The learned potential PET-MAD, first guess at the structure, which DFT may not use (8 atoms): 13 s on 4 vCPUs (Intel Xeon).", "r²SCAN single point, 9 runs (8 atoms): from 12 s (48 k-points, spin-polarised) to 52 s (180 k-points, spin-polarised, light settings) on 4 vCPUs (Intel Xeon), summing to 4.1 min.", "r²SCAN single point, 11 runs (spin-polarised): from 7 s (16 atoms, 96 k-points, light settings) to 42 s (16 atoms, 252 k-points) on 16 vCPUs, summing to 3.0 min.", "r²SCAN relaxation, 3 runs (spin-polarised): from 9 s (8 atoms, 200 k-points, 5 steps) to 63 s (16 atoms, 252 k-points, 4 steps) on 16 vCPUs, summing to 88 s.", "r²SCAN single point with band energies (8 atoms, 504 k-points, bands at 222 k-points, spin-polarised): 25 s on 16 vCPUs (Intel Xeon).", "Together these used 96 vCPU-minutes."]}}